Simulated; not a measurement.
{"property": "binding energies and charge levels of a defect pair", "host": "4H-SiC", "formula": "SiC", "space_group": "P6_3mc", "defect": "Be on a site of Si next to an interstitial H", "symbol": "Be_Si–H_i", "method": "The defects' values and the gaps are calculated by DFT, and not measured. The main ones are the hybrid HSE06's, with r²SCAN's beside them where those were obtained. The program is the DFT code, a plane-wave PAW code, at 420 eV, with one mean-value k-point in each supercell. In every functional the cell is held at r²SCAN's lattice, and the host's sites and the distances between them are r²SCAN's. At each charge r²SCAN relaxed many starts in the small cell (sites, bonds made or broken, spins and random moves), and the best of those in the main cell. HSE06 then relaxed the best few at the charges that might be stable, with further starts where a carrier might settle on one atom. In the main cell the lowest states' energies add r²SCAN's change from that k-point to a 2×2×2 mesh. Charged cells have Kumagai and Oba's correction (Phys. Rev. B 89, 195205), by our own code, with the static permittivity. Band edges are the perfect crystal's in the same functional, a hybrid's from a coarse mesh plus r²SCAN's change to a fine one, and they aren't shifted to the measured gap. As a check of the size, r²SCAN's lowest structures were relaxed again in the large cell. There is no spin–orbit coupling, dispersion term or vibrational energy. Each run's spin is collinear and fixed. Open shells with no net spin were tried only on dangling bonds in a covalent crystal, or where some moments had turned over by themselves. Holes on separate anions were mostly tried only with parallel spins, so their net spin is undecided.", "known_error": "Against 60 measured levels of pairs, most of them in Si and none a deep one in an oxide, this method's HSE06 missed by 0.09 eV on average and by at most 0.42, so close levels or spins may be in the wrong order, and 14 of the 60 came out metastable or at or beyond a band's edge. Against 18 measured binding energies HSE06 missed by 0.21 eV on average and by at most 0.74, nearly always binding too strongly. Other functionals' values weren't checked against measurements. Levels in wide-gap oxides and nitrides are probably less sure, since they move with the share of exact exchange. The large cell moved about 95% of r²SCAN's levels and bindings by 0.09 eV or less, though it tends to move a layered host's further. Searching 61 defects again, with three times the random moves, found a lower state in HSE06 for 5 of them, by 0.2 to 0.5 eV, and at 7 of 183 stable charges.", "definitions": "The two parts are nearest neighbours of their kinds of site, and an interstitial lies beside its partner or on an atom beside it. A binding energy is the separate parts' energy less the pair's, so it's positive where they attract. At a fixed charge the parts share it in the cheapest way that their counted states allow, which may leave a hole (h⁺) or an electron (e⁻) to the crystal. At a given Fermi level each has its own stable charge, and electrons come and go at that level. A neutral defect is the lowest of its neutral state and its charged ones with their carriers given to the crystal, at the band's edge or self-trapped. Each charge has the lowest sites, shape and spin that were found for it, so a level may join states on unlike sites. Levels are thermodynamic. Stable charges, structures and unlabelled values are HSE06's. A level at or just beyond an edge is of a localised state, and may lie inside the real gap, above all where HSE06's is too narrow. Another functional's values are for the same charges, from its own valence band, and may lie outside its own gap. They're left out where no such state was obtained in it, or its lowest isn't counted. A state isn't counted if a carrier has over 30% of its weight spread on the far half of the atoms, so shallow, hydrogen-like levels are missing, and such a donor or acceptor shows as charged across the gap. Nor is one in which the host breaks down at an extreme charge, by joining its anions with more holes than the parts bring or by further atoms leaving their sites, though most that have a milder charge's shape do count, as do most pairs with v_O at +2. Such states weren't searched in full. A state's energy is its cell's less the perfect cell's, with its electrons exchanged at the valence band's top and no reservoir for its atoms. Its nearest atoms are in Å from its middle. An atom's moment is the spin in its share of the cell, which can be a neighbour's dangling bond's. A small v is a vacancy.", "notes_with_values_in_HSE06_unless_they_name_another_method": ["Some of these results are doubtful; see the notes after them."], "band_gap_eV": {"HSE06": 3.14, "r2SCAN": 2.6}, "binding_energies": {"at_fixed_charge": [{"reaction": "Be_Si(-1) + H_i(+1) → Be_Si–H_i(0)", "binding_eV": {"HSE06": 2.12}}, {"reaction": "Be_Si(-2) + H_i(+1) → Be_Si–H_i(-1)", "binding_eV": {"HSE06": 3.02, "r2SCAN": 2.99, "r2SCAN_in_the_large_cell": 2.98}}], "by_fermi_level_in_HSE06": [{"fermi_level": "the valence band's top", "reaction": "Be_Si(0) + H_i(+1) + e⁻ → Be_Si–H_i(0)", "binding_eV": {"HSE06": 1.77}}, {"fermi_level": "mid-gap", "reaction": "Be_Si(-2) + H_i(+1) → Be_Si–H_i(-1)", "binding_eV": {"HSE06": 3.02}}, {"fermi_level": "the conduction band's bottom", "reaction": "Be_Si(-2) + H_i(-1) → Be_Si–H_i(-1) + 2 e⁻", "binding_eV": {"HSE06": 0.28}}], "between_neutral_defects_in_HSE06": {"binding_eV": {"HSE06": 4.11}, "with_their_carriers_in_the_crystal": []}}, "stable_charges_in_HSE06": [0, -1], "charge_transition_levels": [{"transition": "(0/-1)", "above_valence_band_eV": {"HSE06": 0.23}, "below_conduction_band_in_HSE06_eV": 2.91}], "parts_alone": {"Be_Si": {"stable_charges_in_HSE06": [0, -1, -2], "charge_transition_levels": [{"transition": "(0/-1)", "above_valence_band_eV": {"HSE06": 0.35, "r2SCAN": 0.15, "r2SCAN_in_the_large_cell": 0.17}, "below_conduction_band_in_HSE06_eV": 2.79}, {"transition": "(-1/-2)", "above_valence_band_eV": {"HSE06": 1.13, "r2SCAN": 0.82, "r2SCAN_in_the_large_cell": 0.81}, "below_conduction_band_in_HSE06_eV": 2.01}]}, "H_i": {"stable_charges_in_HSE06": [1, -1], "charge_transition_levels": [{"transition": "(+1/-1)", "above_valence_band_eV": {"HSE06": 1.77, "r2SCAN": 1.34, "r2SCAN_in_the_large_cell": 1.34}, "below_conduction_band_in_HSE06_eV": 1.37}], "levels_of_metastable_charges_between": [{"transition": "(+1/0)", "above_valence_band_eV": {"HSE06": 2.34, "r2SCAN": 1.88, "r2SCAN_in_the_large_cell": 1.88}, "below_conduction_band_in_HSE06_eV": 0.8}, {"transition": "(0/-1)", "above_valence_band_eV": {"HSE06": 1.2, "r2SCAN": 0.81, "r2SCAN_in_the_large_cell": 0.8}, "below_conduction_band_in_HSE06_eV": 1.94}]}}, "states": [{"method": "HSE06, with r²SCAN's change to the finer mesh in its energy", "charge": 1, "stable_for_fermi_levels_eV": null, "net_spin_μB": 0, "structure": "One H lies between the sites, with 1 C at 1.08 Å. One Be lies 0.63 Å from a 4-fold site of Si, with 1 H at 1.65 Å and 3 C at 1.75 to 1.96 Å. Those two atoms are 1.65 Å apart.", "energy_eV": {"HSE06": 531.04}, "of_which_Kumagai_Oba_correction_eV": 0.045}, {"method": "HSE06, with r²SCAN's change to the finer mesh in its energy", "charge": 0, "stable_for_fermi_levels_eV": [0.0, 0.23], "net_spin_μB": 1, "structure": "One Be lies 0.64 Å from a 4-fold site of Si, with 1 H at 1.66 Å and 3 C at 1.74 to 1.97 Å. One H lies between the sites, with 1 C at 1.08 Å. Those two atoms are 1.66 Å apart. Its largest moments, in μB, are 0.35 on C.", "energy_eV": {"HSE06": 530.827}, "of_which_Kumagai_Oba_correction_eV": 0, "nearest_atoms": ["Be 0.00 0.09 -0.83", "H 0.00 -0.09 0.83", "C 0.00 -0.04 1.90", "C 1.57 0.86 -0.87", "C -1.57 0.86 -0.88", "C 0.00 -1.87 -0.88", "Si -1.57 -0.93 2.37", "Si 1.56 -0.93 2.38", "Si 0.00 1.77 2.36", "C 0.00 -0.02 -3.35", "Si 1.57 0.87 -2.73", "Si -1.58 0.87 -2.74"], "next_state_found": {"method": "HSE06, with r²SCAN's change to the finer mesh in its energy", "higher_by_eV": {"HSE06": 0.02}, "net_spin_μB": 1, "structure": "One Be lies 0.48 Å from a 4-fold site of Si, with 1 H at 1.58 Å and 3 C at 1.72 to 2.07 Å. One H lies between the sites, with 1 C at 1.09 Å. Those two atoms are 1.58 Å apart. Its largest moments, in μB, are 0.42 on C."}}, {"method": "HSE06, with r²SCAN's change to the finer mesh in its energy", "charge": -1, "stable_for_fermi_levels_eV": [0.23, 3.14], "net_spin_μB": 0, "structure": "One H lies between the sites, with 1 C at 1.07 Å. One Be lies 0.52 Å from a 4-fold site of Si, with 1 H at 1.58 Å and 3 C at 1.79 to 1.80 Å. Those two atoms are 1.58 Å apart.", "energy_eV": {"HSE06": 531.061}, "of_which_Kumagai_Oba_correction_eV": 0.225, "nearest_atoms": ["H 0.01 0.02 0.79", "Be -0.01 -0.02 -0.79", "C -0.01 -0.01 1.86", "C -0.01 -1.80 -0.94", "C -1.56 0.88 -0.94", "C 1.53 0.88 -0.94", "Si 1.55 0.89 2.30", "Si -1.57 0.89 2.29", "Si -0.01 -1.82 2.29"], "next_state_found": {"method": "HSE06, with r²SCAN's change to the finer mesh in its energy", "higher_by_eV": {"HSE06": 0.02}, "net_spin_μB": 0, "structure": "One Be lies 0.51 Å from a 4-fold site of Si, with 1 H at 1.58 Å and 3 C at 1.79 to 1.81 Å. One H lies between the sites, with 1 C at 1.08 Å. Those two atoms are 1.58 Å apart."}}], "search": {"charges_tried": [-3, -2, -1, 0, 1, 2, 3], "r2SCAN_relaxations_in_the_small_cell": 424, "r2SCAN_relaxations_in_the_main_cell": 34, "HSE06_relaxations": 13}, "host_crystal": {"lattice": "relaxed in r²SCAN", "primitive_cell_Å": ["3.0775 0.0000 0.0000", "-1.5388 2.6652 0.0000", "0.0000 0.0000 10.0765"], "atoms_Å": ["Si 0.0000 0.0000 10.0762", "Si 0.0000 0.0000 5.0380", "Si 0.0000 1.7768 2.5194", "Si 1.5388 0.8884 7.5577", "C 0.0000 0.0000 1.8885", "C 0.0000 0.0000 6.9268", "C 0.0000 1.7768 4.4143", "C 1.5388 0.8884 9.4526"], "static_permittivity_in_r2SCAN_xx_yy_zz": [9.7, 9.7, 10.4], "supercells": {"small": {"atoms": 96, "nearest_image_Å": 10.7}, "main": {"atoms": 160, "nearest_image_Å": 12.3, "matrix": [[0, 4, 0], [2, -1, -1], [-5, -2, 0]], "k_point": [0.188, 0.145, 0.25]}, "large": {"atoms": 320, "nearest_image_Å": 15.9}}}, "notes_on_the_results": {"notes_with_values_in_HSE06_unless_they_name_another_method": ["Be_Si(0) has another spin within 0.1 eV, so its spin is undecided."]}, "run_times": ["search of many r²SCAN relaxations, four at a time, in the small cell, 11 runs (96 to 97 atoms): 435 to 1,224 s each on 16 vCPUs (AMD EPYC).", "r²SCAN relaxation, in the main cell, 35 runs: 28 to 104 s each on 8 vCPUs (AMD EPYC, Intel Xeon).", "HSE06 band edges, in the primitive cell (8 atoms): 8 s on 32 vCPUs (AMD EPYC).", "r²SCAN band edges, in the primitive cell, 2 runs (8 atoms): 6 to 10 s each on 32 vCPUs (AMD EPYC).", "HSE06 relaxation, in the main cell, 14 runs: 5 to 14 s each on one H100.", "r²SCAN single point, in the main cell on 2×2×2 k-points, 24 runs: 29 to 441 s each on 16 vCPUs (AMD EPYC, Intel Xeon).", "r²SCAN single point, in the main cell, 9 runs: 17 to 50 s each on 8 vCPUs (AMD EPYC).", "r²SCAN relaxation, in the large cell: 31 s on 32 vCPUs (AMD EPYC).", "r²SCAN relaxation, in the large cell, 3 runs: 4 to 8 s each on one H100."]}